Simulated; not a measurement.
{"formula": "CaGa2O4", "space_group": "Pna2_1", "property": "lattice thermal conductivity", "of": {"temperature_K": 300}, "method": {"name": "the phonons' Boltzmann equation with three-phonon, four-phonon and isotope scattering, and wave-like tunnelling between branches, on forces from r²SCAN", "program": "The DFT code, phono3py 4.13 and FourPhonon 1.3, with our own scripts for the force constants", "known_error": "Our test against measurement left out runs that failed such a check."}, "notes": ["An element's sites are numbered in the order in which the structure lists them.", "Wavevectors q are in the reciprocal axes of the conventional cell.", "The remaining notes are on the crystal's structure and ground state.", "The gap in r²SCAN is typically 20 to 30% too narrow, by our tests."], "caution": "Some of these results are doubtful; see the notes after them.", "structure": {"cell": {"a": 10.329, "b": 7.727, "c": 9.133}, "sites": [["Ca", "4a", 0.1144, 0.0027, 0], ["Ca", "4a", 0.1796, 0.4933, 0.0482], ["Ga", "4a", 0.094, 0.6853, 0.6717], ["Ga", "4a", 0.1166, 0.2838, 0.6729], ["Ga", "4a", 0.129, 0.6917, 0.3448], ["Ga", "4a", 0.1517, 0.2399, 0.3458], ["O", "4a", 0.0314, 0.4764, 0.6081], ["O", "4a", 0.0423, 0.2404, 0.8529], ["O", "4a", 0.047, 0.1729, 0.1944], ["O", "4a", 0.0921, 0.1338, 0.5157], ["O", "4a", 0.1798, 0.6578, 0.8443], ["O", "4a", 0.1974, 0.4706, 0.3193], ["O", "4a", 0.2058, 0.7455, 0.5223], ["O", "4a", 0.2037, 0.7946, 0.1789]], "relaxed_in": "r²SCAN", "starting_structure": "a measured one from the Crystallography Open Database"}, "values": {"conductivity_W_per_m_K": null}, "ground_state": {"method": "r²SCAN", "program": "dft", "energy_above_hull_meV_per_atom": 0, "magnetic_order": "none"}, "notes_on_the_results": {"notes": ["The conductivity isn't settled, since the mesh of phonons is too coarse for it.", "The solution itself came to 2.00 W/(m K), as a mean over directions. That and the figures below may be far off, and count as no values. The force constants were fitted to the forces in 70 randomly displaced supercells, with Born charges found by perturbation theory with r²SCAN.", "By direction, the solution came to 1.82 W/(m K) along a, 1.92 along b and 2.24 along c. These values by direction aren't settled, since the mesh of phonons is too coarse for them.", "The heat capacity is 2.42 MJ/(m³ K). In displacements as large as classical thermal motion's, the cubic forces are 17% of the harmonic ones. The strongest bonds set that figure, which says little of a loosely held atom. Over all the modes, most of which carry little heat, the phonons' widths are on average 2.5% of their frequencies. Four-phonon collisions make 15% of the scattering of those that carry the heat.", "Half of the heat is carried by phonons below 44 cm⁻¹, and nine tenths below 142, in a spectrum that reaches 789 and whose widest gap runs from 412 to 486. Half is carried by free paths of over 21 nm, in modes that hold 0.44% of the heat capacity. Half is carried by phonons that are faster than 2.5 km/s, and half by those that live longer than 8.4 ps. These medians follow whichever modes still carry the heat, so more scattering can raise them.", "By frequency, in steps of 25 cm⁻¹ from zero, the shares of the heat are 14, 46, 17, 7, 4, 3, 2, 1, 1 and 1%, with 5% above 250. By branch, counted from the lowest at each wavevector, the first 6 carry 25, 29, 18, 2, 1 and 1%, and the other 162 together 23%.", "These are the 8 modes with the largest shares of the heat on this mesh of 75 wavevectors, each with its number of equivalent wavevectors, its frequency, speed and lifetime, and their joint share: branch 3 at q = (0, 1/5, 0), ×2, 43 cm⁻¹, 4.5 km/s, 17 ps, 6.9%; branch 2 at q = (0, 1/5, 1/5), ×4, 37 cm⁻¹, 3.1 km/s, 16 ps, 4.9%; branch 2 at q = (1/3, 1/5, 0), ×4, 43 cm⁻¹, 2.9 km/s, 13 ps, 4.3%; branch 3 at q = (0, 0, 1/5), ×2, 44 cm⁻¹, 5.5 km/s, 9.1 ps, 4.3%; branch 2 at q = (0, 0, 1/5), ×2, 25 cm⁻¹, 3.2 km/s, 26 ps, 4.2%; branch 1 at q = (0, 1/5, 1/5), ×4, 34 cm⁻¹, 2.9 km/s, 14 ps, 4.0%; branch 2 at q = (1/3, 1/5, 1/5), ×8, 50 cm⁻¹, 2.9 km/s, 7.0 ps, 3.9%; branch 1 at q = (0, 0, 1/5), ×2, 19 cm⁻¹, 2.5 km/s, 38 ps, 3.8%. The modes nearest Γ also stand for the longer waves that the mesh misses, so their shares, and those of the lowest frequencies, depend on the mesh.", "It would be 12% higher without four-phonon scattering, 1% higher with one isotope of each element, and the same by relaxation times, which treat every collision as resisting the flow. Tunnelling between modes gives 33% of it, or 0.65 W/(m K), which is left out of the shares of the heat above. Our own correction for the longest sound waves, which phono3py's mesh samples poorly, gives 14% of the conductivity. In grains of 100 nm, whose walls scatter every phonon, it is 1.67 W/(m K), or 84% as much. That includes 0.66 W/(m K) of tunnelling, which was calculated again with the walls' scattering added to the modes' widths. Of the heat in those grains, tunnelling aside, half is carried below 50 cm⁻¹ and nine tenths below 178, and the lowest three branches carry 64%. Tunnelling isn't calculated again for the mean values without four-phonon scattering and with one isotope of each element, but is held at 0.65 W/(m K).", "By the fitted force constants, the lowest optical mode at Γ is 57 cm⁻¹, with 55% of its kinetic energy on Ga (16% on Ga2 and 16% on Ga4), 29% on O and 17% on Ca (12% on Ca2); and the lowest mode of the waves that double the cell, at q = (1/2, 0, 0), is 42 cm⁻¹, moving the atoms mostly along b, with 58% of its kinetic energy on Ga (16% on Ga2 and 14% on Ga4), 28% on O and 14% on Ca. A mode can be low because its atoms are heavy, so these shares needn't show which atom is held most loosely.", "A separate calculation of its harmonic spectrum, by frozen waves, found no imaginary mode at its own wavevectors."]}, "run_times": {"this_property": ["Drawing of randomly displaced supercells: 9 s on 4 vCPUs (Intel Xeon).", "r²SCAN single point, 74 runs: from 11 s (224 atoms, 1 k-point) to 92 s (280 atoms, 4 k-points) on 16 vCPUs (AMD EPYC), summing to 40 min.", "r²SCAN DFPT permittivity and Born charges with their ground state (56 atoms, 3×3×3 k-mesh, further k-points of its own for the field's response): 88 s on 16 vCPUs (AMD EPYC).", "phono3py and FourPhonon, phonon Boltzmann transport with three-phonon scattering and randomly sampled four-phonon processes, after a fit of force constants to given forces (56 atoms, 75 three-phonon q-points): 25 min on 32 vCPUs (Intel Xeon).", "Together these used 25 vCPU-hours."]}}